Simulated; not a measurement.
{"formula": "BaCo2Ga3", "space_group": "Cmcm", "property": "magnetic ground state among collinear orders", "method": {"name": "r²SCAN", "program": "dft", "known_error": "On metals of V to Ni other than oxides and halides in our tests, it told rightly whether a magnet has a net moment or is an antiferromagnet in 82 of 96, made strong magnets' net moments 14% too large on average, and gave moments to 13 of 22 that have no magnetic order. Its competing phases and elements may have used any of our builds. Put on one zero, their energies agreed within 0.13 meV per atom in nine of ten, but about one magnetic run in fifty ended in another state."}, "notes": ["The moments are spins alone, and a site's is that within a sphere whose radius is about 0.4 of its atom's shortest bond.", "r²SCAN puts the magnetic metals Cr, Fe and Co too low in energy beside many of their compounds, so one that has been made can seem unstable, most of all where that element is among its competing phases.", "Plain r²SCAN's moments in the antiferromagnetic metals that we tested were about right where the measured ones are large, but 1 to 2 μB too high where those are about 2 μB or less. Plain r²SCAN also gives moments, small or large, to many metals that have no magnetic order."], "caution": "Some of these results are doubtful; see the notes after them.", "structure": {"cell": {"a": 10.636, "b": 8.096, "c": 5.006}, "sites": [["Ba", "4c", 0, 0.1499, 0.25], ["Co", "8e", 0.2995, 0, 0], ["Ga", "4c", 0, 0.567, 0.25], ["Ga", "8g", 0.2011, 0.7713, 0.25]], "relaxed_in": "r²SCAN", "starting_structure": "a calculated one from the Alexandria database"}, "values": {"magnetic_order": "antiferromagnetic", "kind_of_order_is_decided_in_this_method": true, "net_moment_μB_per_formula_unit": 0.0, "site_moments_μB": {"Co": [1.54, -1.54]}, "list_of_orders": [{"order": "the ground state's order (spins opposed in none of the Co–Co pairs at 2.50 Å, all at 4.20 Å and none at 4.26 Å)", "energy_meV_per_magnetic_atom": -10.7}, {"order": "parallel spins", "energy_meV_per_magnetic_atom": 0}, {"order": "spins opposed in none of the Co–Co pairs at 2.50 Å, half at 4.20 Å and none at 4.26 Å", "energy_meV_per_magnetic_atom": 2.0}, {"order": "spins opposed in none of the Co–Co pairs at 2.50 Å, none at 4.20 Å and all at 4.26 Å", "energy_meV_per_magnetic_atom": 5.9}, {"order": "spins opposed in all of the Co–Co pairs at 2.50 Å, all at 4.20 Å and all at 4.26 Å", "energy_meV_per_magnetic_atom": 163}]}, "ground_state": {"method": "r²SCAN", "program": "dft", "energy_above_hull_meV_per_atom": 46}, "notes_on_the_results": {"notes": ["By their coarse meshes of k-points, the list's energies can be several meV off.", "Spins are parallel out to 2.50 Å, and opposed in all of the Co–Co pairs at 4.18 Å and in none at 4.27 Å. The spins form alternating (010) layers, 4.0 Å apart.", "This is the lowest state found from 18 collinear starts. The list's distances and energies, per Co, are from rougher runs with fewer k-points, on the structure relaxed from parallel spins. With the two compared states relaxed and with the full k-points, this state lies 11.2 meV per Co below parallel spins. The list leaves out further states, from +6.7 up."]}}